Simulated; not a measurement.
{"formula": "BiPS4", "space_group": "Ibca", "property": "point defect", "of": {"defect": "interstitial Bi"}, "method": {"name": "DD-RSH-CAM supercell at one k-point, with the atoms held where r²SCAN+rVV10 left them after a search in PBEsol, and corrected for its size", "program": "VASP 6.6.1, with our DFT code for the band gap and the permittivities, and pydefect 0.10.1 for the correction"}, "notes": ["Charges from +3 to +1 were calculated, in a supercell of 48 atoms whose images lie 10.6 Å apart. There, at one mean-value k-point, away from Γ, VASP relaxed twelve defect structures with PBEsol, and then, with r²SCAN+rVV10, the best at each charge that the defect held. A relaxation stops, often at its first step in the second functional, once it is predicted to gain under 4 meV more in the first or 8 meV in the second, and that gain is counted. One that runs out of steps may have up to 50 meV left. The size correction (after Kumagai and Oba) uses a static permittivity taken as 25 to 96 by axis. In our DFT code's perturbation theory with r²SCAN a polar vibration is too near zero in frequency to fix the permittivity, and that vibration is taken as real and very soft.", "VASP then ran DD-RSH-CAM on four of the defect's structures and on the perfect cell, with the atoms held. Those are the states that were stable in r²SCAN or might become so, and the hybrid hasn't tested any other charge. The valence-band top is the perfect cell's highest level, moved by r²SCAN's step from its k-point to the true top, and the gap of 2.5 eV is DD-RSH-CAM's by our DFT code. These values leave out spin–orbit coupling, which narrows the ground state's gap by 0.38 eV. DD-RSH-CAM's share of exact exchange falls from 100% at short range to 13% at long range, which is the inverse of the crystal's electronic permittivity, and is half way between at 0.4 Å.", "Only its likeliest places were calculated, so a lower one may have been missed. Only the nearest neighbours are listed, so longer bonds may be left out.", "The remaining notes are on the crystal's structure and ground state.", "Without spin–orbit coupling, the gap in r²SCAN+rVV10 of a compound of Pb, Bi or Po can be far wider than the real one, as it is in PbTe and Bi₂Te₃.", "With spin–orbit coupling a gap in r²SCAN+rVV10 is usually too narrow, so it needn't be nearer the real one than the gap without."], "caution": "Some of these results are doubtful; see the notes after them.", "values": {"host_band_gap_eV": 2.52, "stable_charges": null, "transition_levels": [{"charges": "+3/+1", "above_valence_band_eV": 1.82, "below_conduction_band_eV": 0.71}, {"charges": "+1/0", "above_valence_band_eV": null, "below_conduction_band_eV": null}]}, "structure": {"cell": {"a": 11.058, "b": 10.6, "c": 19.535}, "sites": [["Bi", "8e", 0, 0.25, 0.1059], ["Bi", "8e", 0, 0.25, 0.3624], ["P", "8c", 0.0366, 0, 0.25], ["P", "8d", 0.25, 0.2814, 0], ["S", "16f", 0.0707, 0.0046, 0.6646], ["S", "16f", 0.0958, 0.1108, 0.4964], ["S", "16f", 0.1409, 0.1584, 0.2578], ["S", "16f", 0.2404, 0.1738, 0.0864]], "relaxed_in": "r²SCAN+rVV10", "starting_structure": "a measured one from the Crystallography Open Database"}, "ground_state": {"method": "r²SCAN+rVV10", "program": "our DFT code", "energy_above_hull_meV_per_atom": 0, "magnetic_order": "none"}, "notes_on_the_results": {"notes": ["From another starting structure this defect rearranged the whole cell, so a lower form exists, its energies are upper limits, and its levels may be wrong.", "The study in r²SCAN has these doubts. No charge more negative than +1 was calculated. The defect may rearrange again to take more carriers, so which of those are stable isn't known. The hybrid ran only on its structures, so a level beside a charge of 0 isn't settled here either.", "As the Fermi level rises through the gap, the defect's charge seems to go from +3 to +1, then 0. (+3/+1) lies 1.82 eV above the valence-band top and 0.71 eV below the conduction-band bottom. It takes more than one electron at once (negative U), and there the charge +2 lies 0.47 eV higher. (+1/0) isn't settled: at a charge of 0, its electron might trap itself in so polar a crystal, and no distortion that would trap it was calculated. It isn't known whether the defect can turn negative.", "Counting from the valence-band top, the study from r²SCAN+rVV10's energies, in HSE06's gap of 2.3 eV, has (+3/+1) at 1.66 eV; (+1/0) not settled. That puts (+3/+1) 0.63 eV below HSE06's conduction-band bottom. Not all of that study's levels are settled.", "At a charge of +3, it has 7 S at 2.76 to 3.25 Å and 2 P at 3.14 to 3.19 Å. At a charge of +1, it has 4 S at 2.70 to 2.79 Å, 1 Bi at 3.10 Å and 2 P at 3.15 to 3.18 Å, and one Bi atom has moved 1.6 Å away from it.", "At a charge of +3 and +1 at least one starting structure didn't settle, or rearranged the whole cell, and is left out. The search stops at a charge of +3, though the defect has more electrons to lose. So a level may be missing where the Fermi level is low.", "The remark that a lower form exists rests on runs at a charge of +6, +5 and +4, beyond the charges that were calculated here. So a further charge may be stable, but that doesn't show a lower form at any of these.", "The remaining notes are on the crystal's structure and ground state.", "An estimate puts this formula's other structure higher. It rests on a stored DFT result in our DFT code's r²SCAN+D4, shifted by a fit to the scale of our DFT code's r²SCAN+rVV10. Only the shift depends on a structure that a learned potential relaxed.", "The ground state's band edges weren't searched for again with spin–orbit coupling, so its gap with that may be too wide."], "on_the_method": {"known_error": "This sort of defect wasn't checked systematically, but donors' levels deeper than 0.1 eV were 0.4 eV from measured ones on average, and anion vacancies' 0.2 eV."}}, "run_times": {"this_property": ["Our DFT code, r²SCAN DFPT permittivity and Born charges with their ground state (48 atoms, 16 k-points, further k-points of its own for the field's response): 2.0 min on 16 vCPUs (AMD EPYC).", "Our DFT code, RPA@r²SCAN dielectric matrix at one q-point with its ground state (48 atoms, 1 k-point, 4,776 empty bands, 100 eV screening cutoff): 20 min on 16 vCPUs (AMD EPYC).", "Our DFT code, DD-RSH-CAM single point (48 atoms, 9 k-points): 4.6 min on 32 vCPUs (AMD EPYC).", "Our DFT code, DD-RSH-CAM's screened stand-in single point with band energies (48 atoms, 9 k-points, bands at 2 k-points): 6.3 min on 32 vCPUs (AMD EPYC).", "Our DFT code, r²SCAN single point (48 atoms, 12 k-points): 49 s on 4 vCPUs (AMD EPYC).", "Our DFT code, r²SCAN single point (48 atoms, 32 k-points): 18 s on 16 vCPUs (AMD EPYC).", "Our DFT code, r²SCAN single point with band energies, 4 runs (48 atoms): from 14 s (12 k-points, bands at 4 k-points) to 41 s (12 k-points, bands at 37 k-points) on 16 vCPUs (AMD EPYC), summing to 89 s.", "Our DFT code, HSE06 single point with band energies (48 atoms, 9 k-points, bands at 2 k-points): 4.8 min on 32 vCPUs (AMD EPYC).", "Our DFT code, r²SCAN DFPT Γ-point phonons, permittivity and Born charges with their ground state (48 atoms, 16 k-points, further k-points of its own for the field's response): 6.0 min on 16 vCPUs (AMD EPYC).", "Our DFT code, r²SCAN DFPT Γ-point phonons with their ground state (48 atoms, 72 k-points): 21 min on 16 vCPUs (AMD EPYC).", "pydefect, finite-size charge corrections, 26 runs: 2 to 5 s each on 4 vCPUs (AMD EPYC), summing to 60 s.", "Its runs, timed or not, include those on the perfect crystal, and the semilocal search for the defect's structures."]}}